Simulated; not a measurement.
{"formula": "Sc2MgH2", "space_group": "I4/mmm", "property": "electric field gradients and quadrupole couplings", "method": {"name": "r²SCAN", "program": "dft", "known_error": "In our tests on 74 crystals, 83 quadrupole couplings of various elements lay typically 10% from the measured ones, and within 25% four times in five, though small ones can be far off."}, "notes": ["The gradients are for atoms at rest. Vzz is the tensor's principal value of largest size. A coupling is the size of eQVzz/h, for the isotope's tabulated quadrupole moment Q (Stone, IAEA, INDC(NDS)-0833, 2021).", "Our tests had no ²H."], "caution": "Some of these results are doubtful; see the notes after them.", "values": {"sites": {"Sc": {"Vzz_1e21_V_per_m2": 0.19, "asymmetry": 0.0, "Vzz_axis": "along c", "isotope": "45Sc", "quadrupole_coupling_size_MHz": 1.03, "highest_NQR_line_MHz": 0.221}, "Mg": {"Vzz_1e21_V_per_m2": 0.32, "asymmetry": 0.0, "isotope": "25Mg", "quadrupole_coupling_size_MHz": 1.53, "highest_NQR_line_MHz": 0.459}, "H": {"Vzz_1e21_V_per_m2": -0.28, "asymmetry": 0.0, "isotope": "2H", "quadrupole_coupling_size_MHz": 0.019, "highest_NQR_line_MHz": 0.014}}}, "structure": {"cell": {"a": 3.559, "c": 11.531}, "sites": [["Sc", "4e", 0, 0, 0.3377], ["Mg", "2a", 0, 0, 0], ["H", "4d", 0, 0.5, 0.25]], "relaxed_in": "r²SCAN", "starting_structure": "a calculated one from the Alexandria database"}, "ground_state": {"method": "r²SCAN", "program": "dft", "energy_above_hull_meV_per_atom": 0, "magnetic_order": "none"}, "notes_on_the_results": {"notes": ["At Mg and H, a coarser mesh of k-points may change the gradient by up to a quarter, or by 0.04 × 10²¹ V/m² where it is small."]}, "run_times": {"this_property": ["r²SCAN single point with electric field gradients (5 atoms, 6,561 k-points): 7 s on 16 vCPUs (Intel Xeon).", "r²SCAN single point with electric field gradients (5 atoms, 2,700 k-points): 13 s on 4 vCPUs (Intel Xeon).", "Together these used 2.7 vCPU-minutes."]}}